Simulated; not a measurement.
{"formula": "Hf2NiSb", "space_group": "P2_1/m", "property": "magnetic moments under pressure", "method": {"name": "r²SCAN, from cells of slightly less and more volume with the shape and atoms relaxed, at 0 K", "program": "dft", "known_error": "In our tests of r²SCAN on three strongly magnetic metals, the net moment's fall with pressure was within 12% of the measured one in two of them, but three times too small in YFe₂, and in 29 crystals whose d ln m/d ln V was 1 or more, another meta-GGA found no magnetic order in half, and typically differed by a factor of two in the rest."}, "notes": ["The values leave out spin–orbit coupling."], "caution": "The crystal's structure or ground state is in some doubt; see the notes after the results.", "structure": {"cell": {"a": 5.558, "b": 3.767, "c": 7.728, "beta": 108.13}, "sites": [["Hf", "2e", 0.1767, 0.25, 0.4084], ["Hf", "2e", 0.7555, 0.25, 0.9433], ["Ni", "2e", 0.1231, 0.25, 0.7955], ["Sb", "2e", 0.6184, 0.25, 0.2893]], "relaxed_in": "r²SCAN", "starting_structure": "a calculated one from the Alexandria database"}, "values": {"log_moment_slope_with_log_volume": 7.83, "hydrostatic_bulk_modulus_GPa": 134}, "ground_state": {"method": "r²SCAN", "program": "dft", "energy_above_hull_meV_per_atom": 32, "magnetic_order": "ferromagnetic", "kind_of_order_is_decided_in_this_method": false}, "notes_on_the_results": {"notes": ["With 2% less and more volume (steps of 0.02 in ln V), and the shape and atoms relaxed, in the same magnetic order, the pressure changes by +2.81 and −2.56 GPa, which is a bulk modulus of 134 GPa. Each 1% of volume changes a by 0.36%, b by 0.30% and c by 0.29%, and the angles too.", "The integral of the spin density's size, which is 0.08 μB per atom, changes by −16.08% when squeezed and by +15.22% when stretched, so d ln m/d ln V is 7.83. The net moment changes by −0.040 and +0.037 μB per formula unit.", "The remaining notes are on the crystal's structure and ground state.", "The magnetic order is undecided, since the lowest states are too close to rank with confidence. DFT often gives a metal weak moments that the real one lacks, so this one's may not be real."]}, "run_times": {"this_property": ["r²SCAN relaxation in a fixed cell, 7 runs (8 atoms, 616 k-points, spin-polarised): from 97 s (3 steps) to 2.9 min (4 steps) on 16 vCPUs (Intel Xeon), summing to 16 min."]}}